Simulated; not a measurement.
{"formula": "MgCd7Te8", "space_group": "F-43m", "property": "surface energy and band edges", "of": {"face": "(2 1 0)", "terminations": ["Te (out of 4 Te), with Cd (out of 4 Cd) at 0.70 Å, 3 Te (out of 4 Te) at 1.43 Å and MgCd3 at 2.16 Å beneath it as cut", "Te (out of 4 Te), with 3 Cd (out of 4 Cd) at 0.70 Å, 3 Te (out of 4 Te) at 1.43 Å and MgCd3 at 2.16 Å beneath it as cut"]}, "method": {"name": "r²SCAN+rVV10 on a slab", "program": "dft"}, "notes": ["The cut isn't flat, but goes round some atoms.", "The cut breaks 8.5 Cd–Te (2.82 Å) bonds per nm², for the two new faces together.", "The slab's two sides differ, so its energy and stress are their means, and any pair of numbers is in the order of the terminations.", "The slab is bare and stoichiometric. A learned potential (PET-OMat) chose its cut.", "The values leave out spin–orbit coupling.", "The remaining notes are on the crystal's structure and ground state.", "The gap in r²SCAN+rVV10 is typically 20 to 30% too narrow, by our tests.", "With spin–orbit coupling a gap in r²SCAN+rVV10 is usually too narrow, so it needn't be nearer the real one than the gap without."], "caution": "Some of these results are doubtful; see the notes after them.", "values": {"mean_surface_energy_J_per_m2": null, "ionisation_energy_eV": null, "electron_affinity_eV": null}, "structure": {"cell": {"a": 13.013}, "sites": [["Mg", "4a", 0, 0, 0], ["Cd", "4b", 0.5, 0.5, 0.5], ["Cd", "24g", 0.0007, 0.25, 0.25], ["Te", "16e", 0.1236, 0.1236, 0.1236], ["Te", "16e", 0.625, 0.625, 0.625]], "relaxed_in": "r²SCAN+rVV10", "starting_structure": "an ordered model of a disordered alloy, made by putting other elements into a structure from the Materials Project or the Crystallography Open Database and relaxing it with the learned potential PET-OMat", "slab": {"atoms": 96, "thickness_A": 17.5, "surface_cell": {"a": 13.01, "b": 15.94, "gamma": 114.1}}}, "ground_state": {"method": "r²SCAN+rVV10", "program": "dft", "energy_above_hull_meV_per_atom": 1, "magnetic_order": "none"}, "notes_on_the_results": {"notes": ["As cut, the slab has an electric field inside, from a polar cut or from charge that passes between its sides, and it wasn't relaxed. Another termination of this face needn't have one. Such a field tilts a slab's levels, and makes its energy depend on its thickness. So its figures are unreliable, and none is given as a value.", "The remaining notes are on the crystal's structure and ground state.", "The ground state's band edges weren't searched for again with spin–orbit coupling, so its gap with that may be too wide."], "on_the_method": {"known_error": "None applies, since it gives no value."}}, "run_times": {"this_property": ["The learned potential PET-OMat, first guess at the structure, which DFT may not use (16 atoms): 8 s on 4 vCPUs (Intel Xeon).", "The learned potential PET-OMat, screening and relaxations of candidate slabs, 4 runs (at most 128 atoms): from 54 s (1 face) to 3.6 min (7 faces) on 16 vCPUs, summing to 7.0 min.", "r²SCAN+rVV10 single point, 26 runs: from 15 s (32 atoms, 9 k-points, cell with vacuum) to 11 min (96 atoms, 20 k-points, cell with vacuum) on 16 vCPUs, summing to 67 min.", "r²SCAN+rVV10 single point, 4 runs: from 26 s (16 atoms, 36 k-points) to 63 s (16 atoms, 72 k-points) on 4 vCPUs (AMD EPYC), summing to 2.6 min.", "r²SCAN+rVV10 relaxation in a fixed cell, 10 runs (4 k-points, cell with vacuum): from 45 s (48 atoms, 4 steps) to 6.0 min (96 atoms, 7 steps) on 16 vCPUs, summing to 25 min.", "r²SCAN+rVV10 single point with band energies, 5 runs (cell with vacuum): from 48 s (48 atoms, 9 k-points, bands at 8 k-points) to 11 min (96 atoms, 6 k-points, bands at 14 k-points) on 16 vCPUs, summing to 30 min.", "r²SCAN+rVV10 single point with band energies, 2 runs (16 atoms, bands at 1 k-point): 10 s (16 k-points) and 14 s (3×3×3 k-mesh) on 4 vCPUs (AMD EPYC).", "HSE06 single point (16 atoms, 3×3×3 k-mesh): 21 s on 16 vCPUs (AMD EPYC).", "HSE06 single point, 3 runs (cell with vacuum): from 15 min (32 atoms, 4 k-points) to 43 min (48 atoms, 2 k-points) on 16 vCPUs (AMD EPYC), summing to 85 min.", "HSE06 single point (64 atoms, 4 k-points, cell with vacuum): 4.8 h on 32 vCPUs (Intel Xeon).", "HSE06 single point, out of memory (64 atoms, 4 k-points, cell with vacuum): 19 s on 16 vCPUs (AMD EPYC).", "Together these used 213 vCPU-hours.", "These runs were for 8 cuts of its faces together."]}}